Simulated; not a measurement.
{"material": "amorphous Si₃N₄", "defect": "electrons trapped by the film itself, singly and as a closed-shell pair", "method": "These results are calculated by density functional theory, in the hybrid HSE06 unless a key names another functional. The film is modelled by 6 periodic cells, with no surface, which were chosen from 32 for a low energy, a wide gap and few dangling bonds. First learned NEP potentials quenched them from the melt at about 20 K/ps and a chosen density, with springs against gas molecules, and the learned PET-MAD-S 1.6 annealed those. r²SCAN then aged each by keeping whichever of over 100 local disturbances lowered it, and r²SCAN+rVV10 relaxed it to zero stress. Plain r²SCAN then relaxed its atoms once more. Each site is one cell, with the deepest trap that was found in it at each charge. A pair can lie elsewhere than a single carrier, or switch several bonds, so U needn't be one trap's. Our plane-wave PAW DFT code relaxed each charge at fixed volume and spin, first in r²SCAN (500 eV) from distorted starts and from the neighbouring charges' structures, and then in HSE06 (450 eV) from the best of those, at Γ. Spin–orbit coupling and zero-point motion are left out. Charged cells have Kumagai and Oba's correction, and vertical levels that of Gake et al., both in our own code, with the film's dielectric constants from perturbation theory in r²SCAN, at Γ in one to three of its cells.", "known_error": "In our tests, mostly on vacancies, H and main-group guests in oxides and nitrides, a site's thermodynamic level in HSE06 moved by 0.05 eV in VASP at the same structures (root mean square), by 0.2 in a cell four times as large, and by 0.2 with 60% more starts, which moved a mean of six sites by 0.1. Most hardly moved, and a few by 1 eV or more. Those starts moved HSE06's vertical levels by 0.4 eV, and formation energies in both HSE06 and r²SCAN by 0.2, apart from two sites in Si₃N₄. Where we compared them, HSE06's gaps of such cells lay from about 1.5 eV under measured ones (SiO₂ and AlN) to about 1 over (Nb₂O₅), so whether a level near an edge is in a real film's gap isn't settled.", "check_against_measurements": "We found no measured level of an identified defect in an amorphous nitride. In HSE06, eleven vertical levels in amorphous oxides were 0.9 eV from measured absorption, photoemission and detrapping energies (root mean square), which misses our bar of 0.6, though an absorption also has the attraction that these leave out. The error in a change was 1.2 eV, against 2.1 for predicting none. HSE06's thermodynamic levels in two silicate glasses failed against redox potentials in melts: under 80% of pairs were in order, and changes were worse than predicting none. A melt compensates each charge and these cells don't, and the errors follow the defect's charge, by about 1 eV for each unit.", "definitions": "A level is the Fermi level at which two relaxed charges are equal in energy, whatever barrier lies between them. A vertical level keeps the atoms of its first charge, and has no attraction between electron and hole. Each method's edges are its own highest filled and lowest empty levels of the same cell with nothing added. They can be tail states, and they and the film's own traps can lie on the miscoordinated atoms that a fast quench leaves. U is the level at which a charge gains an electron less that at which it loses one. A carrier counts as spread if under about half of it lies in a sphere of 15 atoms' volume. So small a cell can't hold a shallow, hydrogen-like state. A state with no unpaired electron is spin-restricted. Each method has its own state of each charge, which is the lowest that it found, except that one with a spread carrier has to be 0.7 eV lower to count. Charges that weren't tried can be lower, as the film itself can trap further carriers. A bond is any contact within 0.45 Å of the covalent radii's sum that no third atom bridges at over 80°. An atom's spin or share is that in its Voronoi cell.", "charges_tried": ["0", "−1", "−2"], "site": "6 of 6", "the_host_cells_atoms_by_number_of_bonds_in_r2scan": {"N": {"2": 1, "3": 60, "4": 3}, "Si": {"4": 46, "5": 2}}, "structure_before_relaxing_made_from_the_r2scan_host": {"lattice_angstrom": [[10.866, -0.088, 0.295], [-0.088, 10.494, 0.04], [0.295, 0.04, 10.724]], "positions_angstrom": {"N1": [0.56, 8.47, 8.02], "N2": [6.77, 1.31, 4.65], "N3": [5.46, 4.02, 6.15], "N4": [11.08, 0.32, 6.67], "N5": [6.6, 5.44, 7.87], "N6": [0.58, 2.93, 6.94], "N7": [1.44, 10.17, 0.39], "N8": [7.88, 6.0, 10.3], "N9": [8.5, 2.17, 2.71], "N10": [9.16, 0.1, 4.57], "N11": [7.4, 5.54, 5.11], "N12": [8.8, 4.0, 6.97], "N13": [10.14, 1.67, 0.5], "N14": [2.56, 9.46, 6.2], "N15": [0.53, 8.18, 5.36], "N16": [10.78, 8.97, 2.85], "N17": [2.85, 3.93, 5.92], "N18": [7.27, 5.29, 2.46], "N19": [3.77, 9.6, 8.88], "N20": [6.74, 8.08, 8.52], "N21": [9.9, 2.83, 4.82], "N22": [2.49, 5.02, 10.79], "N23": [3.82, 8.86, 0.98], "N24": [2.73, 0.16, 2.77], "N25": [8.17, 10.1, 2.03], "N26": [4.64, 6.51, 2.17], "N27": [5.17, 9.72, 3.69], "N28": [9.37, 2.07, 8.68], "N29": [5.74, 4.02, 1.01], "N30": [5.74, 1.39, 2.04], "N31": [5.2, 10.49, 7.02], "N32": [3.22, 2.82, 1.86], "N33": [2.08, 2.42, 10.16], "N34": [2.97, 1.57, 7.5], "N35": [4.16, 4.04, 8.75], "N36": [0.48, 3.46, 2.01], "N37": [10.99, 0.88, 2.86], "N38": [0.36, 0.39, 8.91], "N39": [8.87, 3.8, 0.54], "N40": [10.94, 6.4, 10.22], "N41": [3.0, 8.14, 3.52], "N42": [2.31, 6.0, 8.01], "N43": [2.71, 6.46, 5.18], "N44": [4.73, 4.79, 3.91], "N45": [5.19, 7.09, 4.96], "N46": [8.89, 6.88, 6.83], "N47": [2.33, 7.55, 10.11], "N48": [9.02, 7.32, 1.6], "N49": [9.65, 6.61, 4.09], "N50": [7.03, 9.1, 5.88], "N51": [7.68, 1.71, 10.8], "N52": [6.64, 2.66, 8.36], "N53": [9.05, 9.47, 7.54], "N54": [0.88, 6.53, 1.98], "N55": [0.31, 5.39, 5.89], "N56": [9.08, 8.6, 9.98], "N57": [6.46, 8.27, 0.68], "N58": [6.57, 10.36, 9.38], "N59": [4.82, 1.87, 10.21], "N60": [4.96, 6.52, 9.99], "N61": [7.26, 7.85, 3.43], "N62": [4.25, 1.96, 4.33], "N63": [1.7, 2.18, 4.42], "N64": [8.2, 1.24, 6.52], "Si65": [0.89, 9.34, 6.56], "Si66": [2.95, 9.13, 10.43], "Si67": [10.32, 6.74, 5.67], "Si68": [1.88, 3.47, 0.88], "Si69": [6.73, 0.32, 6.06], "Si70": [2.07, 5.41, 6.33], "Si71": [3.76, 9.37, 2.68], "Si72": [5.75, 5.49, 5.22], "Si73": [10.85, 1.45, 8.01], "Si74": [4.27, 3.53, 5.05], "Si75": [6.41, 1.53, 9.67], "Si76": [9.79, 2.87, 1.7], "Si77": [5.62, 3.99, 7.84], "Si78": [1.17, 6.35, 0.41], "Si79": [3.48, 2.45, 9.13], "Si80": [1.11, 10.22, 2.11], "Si81": [9.62, 10.22, 3.07], "Si82": [3.46, 5.54, 9.41], "Si83": [9.39, 6.96, 10.65], "Si84": [1.24, 7.14, 8.8], "Si85": [5.44, 9.52, 8.44], "Si86": [6.53, 6.42, 9.26], "Si87": [8.01, 6.3, 3.68], "Si88": [8.48, 1.75, 4.43], "Si89": [5.54, 5.07, 2.37], "Si90": [2.92, 1.78, 3.28], "Si91": [7.44, 4.7, 0.83], "Si92": [7.69, 8.43, 1.91], "Si93": [6.12, 8.46, 4.52], "Si94": [4.84, 7.47, 0.77], "Si95": [11.19, 2.34, 3.77], "Si96": [7.95, 5.44, 6.74], "Si97": [9.18, 2.37, 10.31], "Si98": [10.43, 7.3, 2.68], "Si99": [4.79, 2.54, 1.08], "Si100": [10.35, 3.78, 6.24], "Si101": [3.87, 6.66, 3.83], "Si102": [8.17, 2.56, 7.61], "Si103": [7.41, 8.99, 9.97], "Si104": [7.93, 8.29, 7.11], "Si105": [7.45, 1.14, 1.7], "Si106": [10.16, 9.35, 8.9], "Si107": [2.25, 8.09, 5.03], "Si108": [3.48, 10.44, 7.3], "Si109": [5.49, 0.96, 3.66], "Si110": [2.04, 2.47, 6.17], "Si111": [0.99, 1.05, 10.33], "Si112": [9.46, 0.06, 6.2]}}, "gap_in_hse06_ev": 3.91, "gap_in_r2scan_ev": 3.02, "levels": [{"charges": "0/−1", "above_valence_edge_in_hse06_ev": 3.0, "below_conduction_edge_in_hse06_ev": 0.91, "above_valence_edge_in_r2scan_ev": 2.28}, {"charges": "−1/−2", "above_valence_edge_in_hse06_ev": 3.29, "below_conduction_edge_in_hse06_ev": 0.63, "above_valence_edge_in_r2scan_ev": 2.71}, {"charges": "0/−2", "above_valence_edge_in_hse06_ev": 3.14, "below_conduction_edge_in_hse06_ev": 0.77, "above_valence_edge_in_r2scan_ev": 2.5}], "vertical_levels": [{"from_charge": "−1", "to_charge": "0", "above_valence_edge_in_hse06_ev": 1.24, "below_conduction_edge_in_hse06_ev": 2.67}, {"from_charge": "−1", "to_charge": "−2", "above_valence_edge_in_hse06_ev": 4.27, "below_conduction_edge_in_hse06_ev": -0.36, "notes_on_hse06": ["Here it lies within the conduction band."]}, {"from_charge": "−2", "to_charge": "−1", "above_valence_edge_in_hse06_ev": 2.13, "below_conduction_edge_in_hse06_ev": 1.78}], "u_by_charge_in_hse06_ev": {"−1": 0.29}, "states_in_hse06": [{"charge": "0", "unpaired_electrons": 0, "lowest_of_the_charges_tried_at_fermi_levels": "below 3.00 eV", "unpaired_electrons_tried_in_either_method": [0], "starts": {"HSE06": 1, "r²SCAN": 2}, "largest_force_ev_per_angstrom": 0.026}, {"charge": "−1", "unpaired_electrons": 1, "carriers": "bound", "lowest_of_the_charges_tried_at_fermi_levels": "above 3.00 eV and below 3.29 eV", "correction_included_in_hse06_ev": 0.21, "atoms_with_most_spin": [{"atom": "Si85", "spin": 0.56, "bonds": "N at 1.75, N at 1.78, N at 1.80 Å"}, {"atom": "N20", "spin": 0.13, "bonds": "Si at 1.72, Si at 1.73, Si at 1.74 Å"}, {"atom": "N19", "spin": 0.11, "bonds": "Si at 1.77, Si at 1.78, Si at 1.78 Å"}], "other_minima": [{"uncorrected_energy_over_this_in_hse06_ev": 0.33, "unpaired_electrons": 1}, {"uncorrected_energy_over_this_in_hse06_ev": 0.37, "unpaired_electrons": 1}, {"uncorrected_energy_over_this_in_hse06_ev": 0.73, "unpaired_electrons": 1}, {"uncorrected_energy_over_this_in_hse06_ev": 0.89, "unpaired_electrons": 1}], "unpaired_electrons_tried_in_either_method": [1], "starts": {"HSE06": 6, "r²SCAN": 14}, "largest_force_ev_per_angstrom": 0.011, "relaxed_positions_of_atoms_that_moved_over_0.15_angstrom": {"N19": [3.59, 9.85, 8.92], "N20": [7.06, 7.88, 8.59], "N31": [5.11, 10.61, 7.01], "Si85": [5.24, 9.46, 8.39]}}, {"charge": "−2", "unpaired_electrons": 0, "carriers": "bound", "lowest_of_the_charges_tried_at_fermi_levels": "above 3.29 eV", "correction_included_in_hse06_ev": 0.85, "trapped_pairs": [{"what": "a pair of electrons", "mainly_on": [{"atom": "Si85", "share": 0.49, "bonds": "N at 1.86, N at 1.88, N at 1.93 Å"}, {"atom": "N19", "share": 0.11, "bonds": "Si at 1.74, Si at 1.75, Si at 1.88 Å"}]}], "unpaired_electrons_tried_in_either_method": [0], "starts": {"HSE06": 1, "r²SCAN": 21}, "largest_force_ev_per_angstrom": 0.021, "relaxed_positions_of_atoms_that_moved_over_0.15_angstrom": {"N19": [3.51, 10.01, 8.96], "N20": [7.21, 7.79, 8.62], "N31": [5.08, 10.67, 7.0], "N34": [2.87, 1.68, 7.44], "N51": [7.66, 1.56, 10.75], "N56": [9.15, 8.68, 10.11], "N58": [6.46, 10.21, 9.25], "Si75": [6.37, 1.37, 9.61], "Si85": [5.13, 9.28, 8.34], "Si108": [3.4, 10.58, 7.31]}}]}